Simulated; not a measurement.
{"formula": "CoMoTeO6", "space_group": "P2_12_12", "property": "surface energy and band edges", "of": {"face": "(0 1 3)", "termination": "half a plane of O, with half a plane of Te at 0.62 Å, O (out of CoO2) at 1.07 Å, half a plane of O at 1.23 Å, Mo at 1.45 Å, O at 1.78 Å, O at 2.16 Å, half a plane of O at 2.55 Å, CoO (out of CoO2) at 2.72 Å, half a plane of Te at 3.17 Å, CoO2 at 3.62 Å, half a plane of O at 3.78 Å and Mo at 3.99 Å beneath it as cut"}, "method": {"name": "r²SCAN+U+rVV10 (U = 2.3 eV on Co and 2.7 eV on Mo) on a slab, with HSE06 for the band edges that are marked so", "program": "dft", "known_error": "Magnets with a gap are untested, and on ten faces of other crystals ionisation energies were on average 0.8 eV too low in r²SCAN and 0.4 eV off in HSE06, and up to 1.7 and 1.1 too low. No slab in those tests had a U."}, "notes": ["The slab was started in the crystal's magnetic order, and no other was tried at the face.", "The band edges are the crystal's own, and leave out the face's states in the gap.", "Layers, chains or molecules can stay where the learned potential left them, with forces under the limit, so the outer atoms' moves are unsure.", "The moments are sizes, for each element's outermost atoms, however deep those lie. Each is within a sphere whose radius is about 0.4 of its atom's shortest bond, so a change in that bond at the face changes the value by that alone.", "The cut isn't flat, but goes round some atoms.", "The cut breaks 2.2 Co–O (2.14 Å) and 2.2 Te–O (2.10 Å) bonds per nm², for the two new faces together.", "The slab is bare and stoichiometric. A learned potential (PET-OMat) chose its cut and starting positions, from which r²SCAN+U+rVV10 relaxed it, with its middle held. A reconstruction may have been missed.", "The values leave out spin–orbit coupling.", "The remaining notes are on the crystal's structure and ground state.", "In our tests on oxides, the gap in r²SCAN with a U missed measured ones by 0.5 eV on average, and was about as often too wide as too narrow.", "r²SCAN+U+rVV10 can choose the wrong magnetic order, or give one to a crystal that really has none."], "caution": "Some of these results are doubtful; see the notes after them.", "values": {"surface_energy_J_per_m2": 0.58, "ionisation_energy_eV": 6.49, "electron_affinity_eV": 3.78, "ionisation_energy_hse06_eV": 6.96, "electron_affinity_hse06_eV": 3.48, "gap_at_face_eV": 2.44, "empty_surface_states_below_conduction_bottom_eV": 0.28, "tensile_surface_stress_averaged_over_directions_N_per_m": 0.4, "outer_atoms_move_out_from_slab_middle_A": {"O": -0.17}, "moment_within_spheres_of_topmost_atoms_μB": {"Co": 2.54}, "their_moment_within_spheres_in_the_crystal_μB": {"Co": 2.61}}, "structure": {"cell": {"a": 5.058, "b": 5.218, "c": 8.758}, "sites": [["Co", "2a", 0, 0, 0.0232], ["Mo", "2b", 0, 0.5, 0.6912], ["Te", "2b", 0, 0.5, 0.25], ["O", "4c", 0.1574, 0.7108, 0.5722], ["O", "4c", 0.2194, 0.3181, 0.1098], ["O", "4c", 0.2451, 0.8143, 0.2033]], "relaxed_in": "r²SCAN+U+rVV10 (U = 2.3 eV on Co and 2.7 eV on Mo)", "starting_structure": "a measured one from the Crystallography Open Database", "slab": {"atoms": 126, "thickness_A": 17.8, "surface_cell": {"a": 5.06, "b": 17.94, "gamma": 90.0}}}, "ground_state": {"method": "r²SCAN+U+rVV10", "program": "dft", "energy_above_hull_meV_per_atom": 12, "magnetic_order": "antiferromagnetic"}, "notes_on_the_results": {"notes": ["In HSE06 the crystal and the slab may have their open shells in different states, so its band edges are less sure.", "In the slab's middle, the orbitals that have a U started from the crystal's own filling. Near its faces they went on from a thinner slab's, which had started from that too. The free atoms were slightly shaken. Some or all of the outer Co ions ended in another filling than the crystal's. The outer ions' other fillings weren't searched, and one may lie lower."]}, "run_times": {"this_property": ["The learned potential PET-OMat, first guess at the structure, which DFT may not use (18 atoms): 8 s on 4 vCPUs (Intel Xeon).", "The learned potential PET-OMat, screening and relaxations of candidate slabs, 3 runs: from 2.4 min (at most 96 atoms, 1 face) to 5.5 min (at most 96 atoms, 12 faces) on 16 vCPUs, summing to 13 min.", "r²SCAN+U+rVV10 relaxation in a fixed cell, 6 runs (spin-polarised): from 32 s (18 atoms, 48 k-points, 6 steps) to 6.3 min (126 atoms, 4 k-points, cell with vacuum, 7 steps) on 16 vCPUs (AMD EPYC), summing to 17 min.", "r²SCAN+U+rVV10 single point, 8 runs (spin-polarised): from 13 s (18 atoms, 48 k-points) to 3.7 min (126 atoms, 8 k-points, cell with vacuum) on 16 vCPUs (AMD EPYC), summing to 10 min.", "r²SCAN+U+rVV10 single point with band energies, 2 runs (spin-polarised, cell with vacuum): 3.2 min (54 atoms, 16 k-points, bands at 38 k-points) and 11 min (126 atoms, 8 k-points, bands at 22 k-points) on 16 vCPUs (AMD EPYC).", "r²SCAN+U+rVV10 single point with band energies (18 atoms, 32 k-points, bands at 1 k-point, spin-polarised): 21 s on 4 vCPUs (AMD EPYC).", "HSE06 single point with band energies (18 atoms, 32 k-points, bands at 1 k-point, spin-polarised): 2.3 min on 16 vCPUs (Intel Xeon).", "HSE06 single point (36 atoms, 9 k-points, spin-polarised, cell with vacuum): 15 min on 16 vCPUs (AMD EPYC).", "HSE06 single point (90 atoms, 3 k-points, spin-polarised, cell with vacuum): 2.7 h on 32 vCPUs (AMD EPYC).", "Together these used 106 vCPU-hours.", "These runs were for 2 cuts of its faces together."]}}